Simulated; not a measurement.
{"formula": "Rb4Ce3NpTe8", "space_group": "R-3m", "property": "relaxed structure and formation energy", "method": {"name": "r²SCAN+rVV10", "program": "dft", "known_error": "On compounds of Pa to Cm in our tests, with or without rVV10, it missed over 50 measured formation enthalpies by 0.07 to 0.08 eV per atom and 147 volumes by 2.2% on average."}, "notes": ["A learned potential took the relaxation's first steps, and DFT finished it. No distortion of lower symmetry was looked for, except any that an order of spins or orbitals brings, so the crystal may be unstable against one.", "The values with spin–orbit coupling rest on a further run, with no atom moved and the spins started along c. All the others leave it out. With Pa to Cm we haven't tested the coupling's effect on the formation energy against measurement, and it can differ much between functionals and between programs.", "The hull is built from a list of measured and predicted phases of these elements, in the same method. Most of those were relaxed by a learned potential and then loosely by DFT, which in a few left the potential's cell as it was.", "In our tests the cohesive energies of Th to Cm missed by up to 1 eV per atom.", "A label such as Rb1 counts that element's sites, in the structure's order.", "The formation energy is relative to bcc Rb, fcc Ce, α-Np and trigonal Te.", "Our list of phases has no other structure of this formula, so none was compared.", "r²SCAN leaves the 4f electron of trivalent Ce at the Fermi level, which can make an insulator a metal. A partly filled 4f shell has several states in r²SCAN, and a calculation can end in one that is up to 0.1 eV per atom above the lowest.", "A partly filled 5f shell has several states in r²SCAN, and a calculation can end in one that is up to 0.1 eV per atom above the lowest, with another gap and another ranking of the magnetic orders.", "The moments on neptunium are the spins alone, without the orbital moment, which opposes the spin and is usually as large or larger. The real moments on neptunium, and their order, may be quite different, or they may vanish.", "Neptunium has no stable isotope, so this crystal is radioactive.", "r²SCAN+rVV10 can choose the wrong magnetic order, or give one to a crystal that really has none.", "The moment on Ce is the spin alone, without the orbital moment, which opposes the spin and is usually larger."], "caution": "Some of these results are doubtful; see the notes after them.", "values": {"formation_energy_eV_per_atom": -1.606, "energy_above_hull_meV_per_atom": 0, "cohesive_energy_eV_per_atom": 4.19, "band_gap_eV": 0.98, "density_g_per_cm3": 5.31, "volume_Å3_per_atom": 39.5, "magnetic_order": "ferromagnetic", "kind_of_order_is_decided_in_this_method": false, "net_moment_μB_per_formula_unit": 7.0, "formation_energy_with_spin_orbit_eV_per_atom": -1.586, "band_gap_with_spin_orbit_eV": 0.9, "dimensions_of_bonding": 3, "is_polar": false, "nearest_neighbours_Å": {"Np–Te": 3.19, "Ce–Te": 3.21, "Rb–Te": 3.64}, "neighbours": {"Rb1": "6 Te at 3.66 Å [RbTe₆ octahedron, angles 80 to 100°]", "Rb2": "6 Te at 3.64 Å [RbTe₆ octahedron, angles 79 to 101°]", "Ce": "6 Te at 3.21 Å [CeTe₆ octahedron, angles 86 to 94°]", "Np": "6 Te at 3.19 Å [NpTe₆ octahedron, angles 87 to 93°]", "Te1": "3 Ce at 3.21 Å and 3 Rb at 3.64 Å", "Te2": "1 Np at 3.19 Å, 2 Ce at 3.21 Å and 3 Rb (2 at 3.64 and 1 at 3.66 Å)"}, "lowest_mixture_of_other_formulas": [{"formula": "RbCeTe2", "space_group": "R-3m", "share_of_atoms": 0.75, "formation_energy_eV_per_atom": -1.664, "structure_is_from": "the Materials Project"}, {"formula": "RbNpTe2", "space_group": "R-3m", "share_of_atoms": 0.25, "formation_energy_eV_per_atom": -1.432, "structure_is_from": "Alexandria"}], "energy_above_that_mixture_meV_per_atom": 0}, "structure": {"cell": {"a": 9.32, "c": 25.205}, "sites": [["Rb", "3a", 0, 0, 0], ["Rb", "9e", 0.5, 0, 0], ["Ce", "9d", 0.5, 0, 0.5], ["Np", "3b", 0, 0, 0.5], ["Te", "6c", 0, 0, 0.2362], ["Te", "18h", 0.1654, 0.8346, 0.569]], "relaxed_in": "r²SCAN+rVV10", "before_relaxation": {"source": "a calculated one from the Alexandria database", "space_group": "R-3m", "cell": {"a": 9.339, "c": 25.596}, "sites": [["Rb", "3a", 0, 0, 0], ["Rb", "9e", 0.5, 0, 0], ["Ce", "9d", 0.5, 0, 0.5], ["Np", "3b", 0, 0, 0.5], ["Te", "6c", 0, 0, 0.2349], ["Te", "18h", 0.1653, 0.8347, 0.5675]]}}, "notes_on_the_results": {"notes": ["Through its 6 Te, Ce shares edges with 4 Ce and 2 Np. Through its 6 Te, Np shares edges with 6 Ce. That count leaves out Rb.", "The magnetic order is undecided, since the runs disagree on how the lowest states rank.", "The magnetic order is in doubt, since the runs that ranked the orders may have filled the orbitals differently.", "Whether the band gap is direct is left open, since the calculated cell is nearly 4 copies of a smaller one, whose bands it folds together.", "Beside the open 4f shell of trivalent Ce, the gap in r²SCAN+rVV10 usually opens at the 4f levels, and one of this size was typically a third of HSE06's in our tests."]}, "run_times": {"relaxation_and_ground_state": ["The learned potential PET-OMat, first guess at the structure, which DFT may not use (16 atoms): 8 s on 4 vCPUs (AMD EPYC).", "r²SCAN+rVV10 single point, 2 runs (16 atoms, spin-polarised): 2.6 min (25 k-points, light settings) and 6.8 min (16 k-points) on 4 vCPUs (Intel Xeon).", "r²SCAN+rVV10 single point, 13 runs (spin-polarised): from 1.7 min (32 atoms, 32 k-points, light settings) to 33 min (16 atoms, 4×4×4 k-mesh) on 16 vCPUs, summing to 83 min.", "r²SCAN+rVV10 relaxation, 5 runs (spin-polarised): from 2.6 min (16 atoms, 50 k-points, 6 steps) to 53 min (16 atoms, 36 k-points, 6 steps) on 16 vCPUs, summing to 83 min.", "r²SCAN+rVV10 relaxation, 4 runs (spin-polarised): from 18 min (16 atoms, 50 k-points, 5 steps) to 22 min (16 atoms, 72 k-points, 4 steps) on 32 vCPUs (Intel Xeon), summing to 82 min.", "r²SCAN+rVV10 relaxation, with its SCF unconverged, 3 runs (16 atoms, spin-polarised): from 2.0 min (36 k-points) to 10 min (4×4×4 k-mesh) on 16 vCPUs, summing to 18 min.", "r²SCAN+rVV10 single point with band energies, 5 runs (16 atoms, spin-polarised): from 2.0 min (25 k-points, bands at 17 k-points) to 46 min (7×7×7 k-mesh, bands at 22 k-points) on 16 vCPUs, summing to 1.7 h.", "r²SCAN+rVV10+SOC single point with band energies (16 atoms, 25 k-points, bands at 17 k-points): 9.7 min on 16 vCPUs (Intel Xeon).", "Together these used 123 vCPU-hours."]}}